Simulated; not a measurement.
{"formula": "La2Pd3ZnSi4", "space_group": "P-4m2", "property": "plasma frequency and Fermi velocity", "method": {"name": "r²SCAN", "program": "The DFT code and BoltzTraP2 26.3.1", "known_error": "In our tests on 28 metals, its plasma frequencies missed the measured ones by 13% in the median and were mostly too high, most of all in the magnets Fe and FeSn, at 1.7 and 2.6 times the measured."}, "notes": ["BoltzTraP2 interpolated the bands from 288 irreducible k-points. The sums over the Fermi surface are at 300 K, without spin–orbit coupling. The plasma frequency is Drude's, unscreened. All electrons are taken to have one mean free path λ, which isn't calculated. Correlations that make electrons heavier are left out."], "structure": {"cell": {"a": 4.257, "c": 10.14}, "sites": [["La", "2g", 0, 0.5, 0.253], ["Pd", "1a", 0, 0, 0], ["Pd", "2g", 0, 0.5, 0.6189], ["Zn", "1b", 0.5, 0.5, 0], ["Si", "1c", 0.5, 0.5, 0.5], ["Si", "1d", 0, 0, 0.5], ["Si", "2g", 0, 0.5, 0.8645]], "relaxed_in": "r²SCAN", "starting_structure": "a calculated one from the Alexandria database"}, "values": {"plasma_frequency_eV": 4.62, "rms_fermi_velocity_1e5_m_per_s": 6.66, "resistivity_times_mean_free_path_1e-16_ohm_m2": 15.8, "lowest_plasma_frequency_eV": 2.84, "highest_plasma_frequency_eV": 5.29, "resistivity_times_mean_free_path_along_best_axis_1e-16_ohm_m2": 12.2, "resistivity_times_mean_free_path_along_worst_axis_1e-16_ohm_m2": 38.6}, "ground_state": {"method": "r²SCAN", "program": "dft", "energy_above_hull_meV_per_atom": 20, "magnetic_order": "none"}, "notes_on_the_results": {"notes": ["The plasma frequency is 5.29 eV in the ab plane and 2.84 along c, with a root mean square of 4.62. On their own k-mesh, these sums have 0.34 states per eV and atom at the Fermi level.", "The resistivity times λ is 12.2 × 10⁻¹⁶ Ω m² in the ab plane and 38.6 along c, with a harmonic mean of 15.8."]}, "run_times": {"this_property": ["r²SCAN single point with band energies (10 atoms, 256 k-points, bands at 50 k-points): 23 s on 4 vCPUs (AMD EPYC).", "r²SCAN single point with band energies, 4 runs (10 atoms, 256 k-points): from 13 s (bands at 288 k-points) to 26 s (bands at 320 k-points) on 16 vCPUs (AMD EPYC), summing to 77 s.", "BoltzTraP2, band interpolation and Boltzmann transport, 3 runs (10 atoms, 5 bands): from 4 s (50 irreducible k-points) to 5 s (288 irreducible k-points) on 4 vCPUs (AMD EPYC), summing to 14 s.", "Together these used 23 vCPU-minutes."]}}